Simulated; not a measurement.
{"formula": "Nb2ZnC", "space_group": "P6_3/mmc", "property": "electric field gradients and quadrupole couplings", "method": {"name": "r²SCAN", "program": "dft", "known_error": "In our tests on 74 crystals, 83 quadrupole couplings of various elements lay typically 10% from the measured ones, and within 25% four times in five, though small ones can be far off."}, "notes": ["The gradients are for atoms at rest. Vzz is the tensor's principal value of largest size. A coupling is the size of eQVzz/h, for the isotope's tabulated quadrupole moment Q (Stone, IAEA, INDC(NDS)-0833, 2021)."], "caution": "Some of these results are doubtful; see the notes after them.", "values": {"sites": {"Nb": {"Vzz_1e21_V_per_m2": 3.81, "asymmetry": 0.0, "Vzz_axis": "along c", "isotope": "93Nb", "quadrupole_coupling_size_MHz": 29.5, "highest_NQR_line_MHz": 4.92}, "Zn": {"Vzz_1e21_V_per_m2": -8.26, "asymmetry": 0.0, "isotope": "67Zn", "quadrupole_coupling_size_MHz": 24.4, "highest_NQR_line_MHz": 7.31}, "C": {"Vzz_1e21_V_per_m2": 0.13, "asymmetry": 0.0}}}, "structure": {"cell": {"a": 3.138, "c": 13.624}, "sites": [["Nb", "4f", "1/3", "2/3", 0.5885], ["Zn", "2c", "1/3", "2/3", 0.25], ["C", "2a", 0, 0, 0]], "relaxed_in": "r²SCAN", "starting_structure": "a calculated one from the Open Quantum Materials Database"}, "ground_state": {"method": "r²SCAN", "program": "dft", "energy_above_hull_meV_per_atom": 81, "magnetic_order": "none"}, "notes_on_the_results": {"notes": ["By Löwdin's projections, Nb's d orbitals hold 4.27 electrons, and dxy + dx²−y² − (dxz + dyz)/2 − dz² is −0.08, with z along the axis of Vzz. These counts move charge from anions to cations, so they compare only between sites with like neighbours, and to about 0.03 electron. A positive imbalance makes Vzz more positive, but uneven p orbitals, which aren't counted, often outweigh it.", "At Zn and C, a coarser mesh of k-points may change the gradient by up to a quarter, or by 0.04 × 10²¹ V/m² where it is small."]}, "run_times": {"this_property": ["r²SCAN single point with electric field gradients (8 atoms, 4,056 k-points): 9 s on 16 vCPUs (AMD EPYC).", "r²SCAN single point with electric field gradients (8 atoms, 2,000 k-points): 16 s on 4 vCPUs (AMD EPYC).", "r²SCAN single point (8 atoms, 1,024 k-points): 15 s on 4 vCPUs (AMD EPYC).", "Together these used 4.5 vCPU-minutes."]}}